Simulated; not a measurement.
{"series": "Core levels after adsorption of AcOH on α-Al₂O₃(0001)", "what_changes": "how the surface is ended", "about": "These values are gathered from the members' own records, and the series may have further members that aren't given here. A pair of members is compared in the methods that have both. The methods disagree on it if two put it in opposite orders, each by more than any stated margin, and it's otherwise too close to tell if one is within that margin. Signs are counted likewise. A percentage is null where the mean size is within the margin. Agreement between methods doesn't show that they're right.", "quantities": [{"quantity": "O 1s binding energy from the clean face's vacuum level, in eV", "methods_and_checks": ["Plane-wave PAW DFT in VASP 6.6.1, as the difference of total energies with and without a core hole, corrected on a surface for the hole's periodic images. Each functional takes the same structure, which r²SCAN+rVV10 in our DFT code relaxed, mostly from a learned potential's proposal. Each element's binding energies are tied to one measured line, so the functionals' agreement on their size shows little, and it's their changes between members that test them. The runs have a frozen core, and on our test molecules r²SCAN's 2p shifts of Al, Si, P and S were on average 6 to 7% larger than all-electron PySCF's, by up to 0.6 eV, and some metals' were off by as large a share or more. A small shift whose initial- and final-state parts nearly cancel can be off by a larger one. A member with unlike atoms of an element gives the sort that its note names. Unless the quantity names an element, that atom can be of another element from one member to the next, as the one that binds comes first. Outside metals each face has its own zero, its vacuum level, so a change of binding energy between faces includes that of their potentials, and spectra wouldn't show it as it stands. Members can differ in their site and coverage, and their own records have the known errors."], "members": [{"member": "bare α-Al₂O₃(0001)", "note": "1s of O in AcOH, bonded to C, and to Al of the surface; its own record has a doubt. Its energy was slow to settle, probably as electrons drifted into a level that the hole pulls down, so every functional's value may include some or all of that transfer.", "HSE06": 539.33}, {"member": "hydroxylated α-Al₂O₃(0001), with 15.3 bridging OH per nm²", "note": "1s of O in AcOH (which has no bond to the surface), bonded to H and C", "r²SCAN": 537.58, "HSE06": 537.56, "PBEsol": 537.56}, {"member": "hydroxylated α-Al₂O₃(0001), with 5.1 terminal OH and 5.1 bridging OH per nm²", "note": "1s of O in AcOH, bonded to C, and to Al of the surface", "r²SCAN": 539.35, "HSE06": 539.38, "PBEsol": 539.25}]}, {"quantity": "shift from free AcOH's O bonded to C, in eV", "methods_and_checks": ["Plane-wave PAW DFT in VASP 6.6.1, as the difference of total energies with and without a core hole, corrected on a surface for the hole's periodic images. Each functional takes the same structure, which r²SCAN+rVV10 in our DFT code relaxed, mostly from a learned potential's proposal. Each element's binding energies are tied to one measured line, so the functionals' agreement on their size shows little, and it's their changes between members that test them. The runs have a frozen core, and on our test molecules r²SCAN's 2p shifts of Al, Si, P and S were on average 6 to 7% larger than all-electron PySCF's, by up to 0.6 eV, and some metals' were off by as large a share or more. A small shift whose initial- and final-state parts nearly cancel can be off by a larger one. A member with unlike atoms of an element gives the sort that its note names. Unless the quantity names an element, that atom can be of another element from one member to the next, as the one that binds comes first. Outside metals each face has its own zero, its vacuum level, so a change of binding energy between faces includes that of their potentials, and spectra wouldn't show it as it stands. Members can differ in their site and coverage, and their own records have the known errors."], "members": [{"member": "bare α-Al₂O₃(0001)", "note": "1s of O in AcOH, bonded to C, and to Al of the surface; counted from free AcOH's O bonded to C; its own record has a doubt. Its energy was slow to settle, probably as electrons drifted into a level that the hole pulls down, so every functional's value may include some or all of that transfer.", "HSE06": 1.14, "PBEsol": 0.98}, {"member": "hydroxylated α-Al₂O₃(0001), with 15.3 bridging OH per nm²", "note": "1s of O in AcOH (which has no bond to the surface), bonded to C; counted from free AcOH's O bonded to C", "r²SCAN": -1.55, "HSE06": -1.59, "PBEsol": -1.57}, {"member": "hydroxylated α-Al₂O₃(0001), with 5.1 terminal OH and 5.1 bridging OH per nm²", "note": "1s of O in AcOH, bonded to C, and to Al of the surface; counted from free AcOH's O bonded to C", "r²SCAN": 1.16, "HSE06": 1.18, "PBEsol": 0.99}]}, {"quantity": "shift from free AcOH's O bonded to H and C, in eV", "methods_and_checks": ["Plane-wave PAW DFT in VASP 6.6.1, as the difference of total energies with and without a core hole, corrected on a surface for the hole's periodic images. Each functional takes the same structure, which r²SCAN+rVV10 in our DFT code relaxed, mostly from a learned potential's proposal. Each element's binding energies are tied to one measured line, so the functionals' agreement on their size shows little, and it's their changes between members that test them. The runs have a frozen core, and on our test molecules r²SCAN's 2p shifts of Al, Si, P and S were on average 6 to 7% larger than all-electron PySCF's, by up to 0.6 eV, and some metals' were off by as large a share or more. A small shift whose initial- and final-state parts nearly cancel can be off by a larger one. A member with unlike atoms of an element gives the sort that its note names. Unless the quantity names an element, that atom can be of another element from one member to the next, as the one that binds comes first. Outside metals each face has its own zero, its vacuum level, so a change of binding energy between faces includes that of their potentials, and spectra wouldn't show it as it stands. Members can differ in their site and coverage, and their own records have the known errors."], "members": [{"member": "bare α-Al₂O₃(0001)", "note": "1s of O in AcOH, bonded to H and C; counted from free AcOH's O bonded to H and C; its own record has a doubt. Its energy was slow to settle, probably as electrons drifted into a level that the hole pulls down, so every functional's value may include some or all of that transfer.", "HSE06": 0.94, "PBEsol": 0.71}, {"member": "hydroxylated α-Al₂O₃(0001), with 15.3 bridging OH per nm²", "note": "1s of O in AcOH (which has no bond to the surface), bonded to H and C; counted from free AcOH's O bonded to H and C", "r²SCAN": -2.55, "HSE06": -2.58, "PBEsol": -2.58}, {"member": "hydroxylated α-Al₂O₃(0001), with 5.1 terminal OH and 5.1 bridging OH per nm²", "note": "1s of O in AcOH, bonded to H and C; counted from free AcOH's O bonded to H and C", "r²SCAN": -0.15, "HSE06": -0.1, "PBEsol": -0.29}]}, {"quantity": "shift from free AcOH's C bonded to 3 H and C, in eV", "methods_and_checks": ["Plane-wave PAW DFT in VASP 6.6.1, as the difference of total energies with and without a core hole, corrected on a surface for the hole's periodic images. Each functional takes the same structure, which r²SCAN+rVV10 in our DFT code relaxed, mostly from a learned potential's proposal. Each element's binding energies are tied to one measured line, so the functionals' agreement on their size shows little, and it's their changes between members that test them. The runs have a frozen core, and on our test molecules r²SCAN's 2p shifts of Al, Si, P and S were on average 6 to 7% larger than all-electron PySCF's, by up to 0.6 eV, and some metals' were off by as large a share or more. A small shift whose initial- and final-state parts nearly cancel can be off by a larger one. A member with unlike atoms of an element gives the sort that its note names. Unless the quantity names an element, that atom can be of another element from one member to the next, as the one that binds comes first. Outside metals each face has its own zero, its vacuum level, so a change of binding energy between faces includes that of their potentials, and spectra wouldn't show it as it stands. Members can differ in their site and coverage, and their own records have the known errors."], "members": [{"member": "bare α-Al₂O₃(0001)", "note": "1s of C in AcOH, bonded to 3 H and C; counted from free AcOH's C bonded to 3 H and C", "r²SCAN": -0.36, "HSE06": -0.35, "PBEsol": -0.43}, {"member": "hydroxylated α-Al₂O₃(0001), with 15.3 bridging OH per nm²", "note": "1s of C in AcOH (which has no bond to the surface), bonded to 3 H and C; counted from free AcOH's C bonded to 3 H and C", "r²SCAN": -1.17, "HSE06": -1.16, "PBEsol": -1.2}, {"member": "hydroxylated α-Al₂O₃(0001), with 5.1 terminal OH and 5.1 bridging OH per nm²", "note": "1s of C in AcOH, bonded to 3 H and C; counted from free AcOH's C bonded to 3 H and C", "r²SCAN": 0.15, "HSE06": 0.2, "PBEsol": 0.0}], "agreement": {"margin": 0.1, "all methods": {"on_each_member's_sign": {"agree": 2, "disagree": 0, "too_close_to_tell": 1}, "on_each_pair's_order": {"agree": 3, "disagree": 0}}, "HSE06 against r²SCAN": {"on_each_member's_sign": {"agree": 3, "disagree": 0}, "on_each_pair's_order": {"agree": 3, "disagree": 0}, "mean_difference": 0.0233, "mean_absolute_difference_as_percent_of_the_mean_size": 4.2, "mean_absolute_difference_in_changes_between_members_as_percent_of_their_mean_size": 3.0}, "PBEsol against r²SCAN": {"on_each_member's_sign": {"agree": 2, "disagree": 0, "too_close_to_tell": 1}, "on_each_pair's_order": {"agree": 3, "disagree": 0}, "mean_difference": -0.0833, "mean_absolute_difference_as_percent_of_the_mean_size": 14.9, "mean_absolute_difference_in_changes_between_members_as_percent_of_their_mean_size": 9.1}}}, {"quantity": "shift from the substrate's own line, of a surface atom that the species has changed, in eV", "methods_and_checks": ["Plane-wave PAW DFT in VASP 6.6.1, as the difference of total energies with and without a core hole, corrected on a surface for the hole's periodic images. Each functional takes the same structure, which r²SCAN+rVV10 in our DFT code relaxed, mostly from a learned potential's proposal. Each element's binding energies are tied to one measured line, so the functionals' agreement on their size shows little, and it's their changes between members that test them. The runs have a frozen core, and on our test molecules r²SCAN's 2p shifts of Al, Si, P and S were on average 6 to 7% larger than all-electron PySCF's, by up to 0.6 eV, and some metals' were off by as large a share or more. A small shift whose initial- and final-state parts nearly cancel can be off by a larger one. A member with unlike atoms of an element gives the sort that its note names. Unless the quantity names an element, that atom can be of another element from one member to the next, as the one that binds comes first. Outside metals each face has its own zero, its vacuum level, so a change of binding energy between faces includes that of their potentials, and spectra wouldn't show it as it stands. Members can differ in their site and coverage, and their own records have the known errors."], "members": [{"member": "bare α-Al₂O₃(0001)", "note": "2p3/2 of surface Al bonded to 3 O, and to O of the species", "r²SCAN": -0.16, "HSE06": -0.09, "PBEsol": -0.03}, {"member": "hydroxylated α-Al₂O₃(0001), with 5.1 terminal OH and 5.1 bridging OH per nm²", "note": "2p3/2 of surface Al bonded to 4 O, and to O of the species", "r²SCAN": 0.71, "HSE06": 0.76, "PBEsol": 0.74}], "agreement": {"margin": 0.1, "all methods": {"on_each_member's_sign": {"agree": 1, "disagree": 0, "too_close_to_tell": 1}, "on_each_pair's_order": {"agree": 1, "disagree": 0}}, "HSE06 against r²SCAN": {"on_each_member's_sign": {"agree": 1, "disagree": 0, "too_close_to_tell": 1}, "on_each_pair's_order": {"agree": 1, "disagree": 0}, "mean_difference": 0.06, "mean_absolute_difference_as_percent_of_the_mean_size": 13.8, "mean_absolute_difference_in_changes_between_members_as_percent_of_their_mean_size": 2.3}, "PBEsol against r²SCAN": {"on_each_member's_sign": {"agree": 1, "disagree": 0, "too_close_to_tell": 1}, "on_each_pair's_order": {"agree": 1, "disagree": 0}, "mean_difference": 0.08, "mean_absolute_difference_as_percent_of_the_mean_size": 18.4, "mean_absolute_difference_in_changes_between_members_as_percent_of_their_mean_size": 11.5}}}]}